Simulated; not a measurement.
{"formula": "NaLi3CrSbO6", "space_group": "C2", "property": "relaxed structure and formation energy", "method": {"name": "r²SCAN+U (U = 1 eV on Cr)", "program": "dft", "known_error": "On oxides and halides with a U in our tests, it missed measured formation enthalpies by 0.03 eV per atom and volumes by 1% on average. Its competing phases and elements may have used any of our builds. Put on one zero, their energies agreed within 0.13 meV per atom in nine of ten, but about one magnetic run in fifty ended in another state."}, "notes": ["A learned potential took the relaxation's first steps, and DFT finished it. No distortion of lower symmetry was looked for, except any that an order of spins or orbitals brings, so the crystal may be unstable against one.", "The values with spin–orbit coupling rest on a further run, with no atom moved and the spins started along c. All the others leave it out.", "The hull is built from a list of measured and predicted phases of these elements, in the same method. Most of those were relaxed by a learned potential and then loosely by DFT, which in a few left the potential's cell as it was.", "The energies of the metals with a U, and of O₂, F₂ and Cl₂, each have a shift that is fitted to measured formation enthalpies.", "A label such as Li1 counts that element's sites, in the structure's order.", "Our list of phases has no other structure of this formula, so none was compared.", "Its gap is called direct or indirect in the zone of the magnetic cell, which is twice as large as the crystal's primitive cell and folds its bands.", "In our tests on oxides, the gap in r²SCAN with a U missed measured ones by 0.5 eV on average, and was about as often too wide as too narrow.", "r²SCAN+U can choose the wrong magnetic order, or give one to a crystal that really has none."], "values": {"formation_energy_eV_per_atom": -2.159, "energy_above_hull_meV_per_atom": 9, "band_gap_eV": 3.49, "gap_is_direct": false, "least_direct_gap_eV": 3.55, "density_g_per_cm3": 4.44, "volume_Å3_per_atom": 9.77, "magnetic_order": "antiferromagnetic", "kind_of_order_is_decided_in_this_method": true, "net_moment_μB_per_formula_unit": 0.0, "formation_energy_with_spin_orbit_eV_per_atom": -2.156, "band_gap_with_spin_orbit_eV": 3.5, "dimensions_of_bonding": 3, "is_polar": true, "nearest_neighbours_Å": {"Sb–O": 1.98, "Cr–O": 1.99, "Li–O": 2.07, "Na–O": 2.22}, "neighbours": {"Na": "6 O (2 at 2.22, 2 at 2.28 and 2 at 2.30 Å) [NaO₆ octahedron, angles 80 to 103°]", "Li1 and Li2": "6 O at 2.07 to 2.31 Å [LiO₆ octahedron, uneven bonds, angles 81 to 102°]", "Li3": "6 O (2 at 2.07, 2 at 2.20 and 2 at 2.21 Å) [LiO₆ octahedron, angles 82 to 97°]", "Cr": "6 O (2 at 1.99, 2 at 2.01 and 2 at 2.04 Å) [CrO₆ octahedron, angles 82 to 95°]", "Sb": "6 O (2 at 1.98 and 4 at 2.00 Å) [SbO₆ octahedron, angles 83 to 95°]", "O1, O2 and O3": "1 Sb at 1.98 to 2.00 Å, 1 Cr at 1.99 to 2.04 Å, 3 Li at 2.07 to 2.31 Å and 1 Na at 2.22 to 2.30 Å"}, "shortest_distances_of_other_pairs_Å": {"Na–Li": 2.9, "Li–Li": 2.94, "Li–Cr": 2.95, "Li–Sb": 2.98, "Cr–Sb": 3.0, "Na–Cr": 3.07, "Na–Sb": 3.12}, "lowest_mixture_of_other_formulas": [{"formula": "Li4CrSbO6", "space_group": "C2", "share_of_atoms": 0.75, "formation_energy_eV_per_atom": -2.215, "structure_is_from": "OQMD"}, {"formula": "Na4CrSbO6", "space_group": "C2", "share_of_atoms": 0.25, "formation_energy_eV_per_atom": -2.03, "structure_is_from": "OQMD"}], "energy_above_that_mixture_meV_per_atom": 9}, "structure": {"cell": {"a": 5.202, "b": 8.993, "c": 5.286, "beta": 108.45}, "sites": [["Na", "2a", 0, 0, 0], ["Li", "2a", 0, 0.3503, 0], ["Li", "2a", 0, 0.6771, 0], ["Li", "2b", 0, 0.8455, 0.5], ["Cr", "2b", 0, 0.518, 0.5], ["Sb", "2b", 0, 0.1835, 0.5], ["O", "4c", 0.2081, 0.3466, 0.7257], ["O", "4c", 0.2481, 0.5295, 0.2807], ["O", "4c", 0.2452, 0.677, 0.7154]], "relaxed_in": "r²SCAN+U (U = 1 eV on Cr)", "before_relaxation": {"source": "a calculated one from the Open Quantum Materials Database", "space_group": "C2", "cell": {"a": 5.196, "b": 8.977, "c": 5.236, "beta": 109.12}, "sites": [["Na", "2a", 0, 0, 0], ["Li", "2a", 0, 0.3536, 0], ["Li", "2a", 0, 0.6841, 0], ["Li", "2b", 0, 0.8444, 0.5], ["Cr", "2b", 0, 0.5157, 0.5], ["Sb", "2b", 0, 0.1805, 0.5], ["O", "4c", 0.2158, 0.3433, 0.7313], ["O", "4c", 0.2458, 0.5245, 0.2756], ["O", "4c", 0.2465, 0.6771, 0.7196]]}}, "notes_on_the_results": {"notes": ["Through its 6 O, Na shares edges with 8 Li, 2 Cr and 2 Sb, and corners with 2 Li, 2 Cr and 2 Sb. Through their 6 O, Li1 and Li2 each share edges with 3 Na, 5 Li, 2 Cr and 2 Sb, and corners with 2 Li (Li–O–Li 168 to 169°), 2 Cr and 2 Sb. Through its 6 O, Li3 shares edges with 2 Na, 4 Li, 3 Cr and 3 Sb, and corners with 2 Na and 4 Li (Li–O–Li 168 to 169°). Through its 6 O, Cr shares edges with 2 Na, 7 Li and 3 Sb, and corners with 2 Na and 4 Li. Through its 6 O, Sb shares edges with 2 Na, 7 Li and 3 Cr, and corners with 2 Na and 4 Li.", "The formation energy is relative to bcc Na, bcc Li, Cr's fitted energy, rhombohedral Sb and O₂'s fitted energy.", "Occupations of the d shells' natural orbitals, out of 1 for each spin, with U = 1 eV on Cr: Cr, majority 0.99 × 3, 0.31, 0.30 and minority 0.24, 0.23, 0.09 × 2, 0.08."]}, "run_times": {"relaxation_and_ground_state": ["The learned potential PET-OMat, first guess at the structure, which DFT may not use (12 atoms): 9 s on 4 vCPUs (Intel Xeon).", "r²SCAN+U single point, 7 runs: from 10 s (12 atoms, 60 k-points, light settings) to 20 s (12 atoms, 84 k-points, spin-polarised) on 4 vCPUs (Intel Xeon), summing to 1.9 min.", "r²SCAN+U single point, 5 runs (spin-polarised): from 10 s (24 atoms, 32 k-points, light settings) to 1.9 min (24 atoms, 180 k-points) on 16 vCPUs (Intel Xeon), summing to 2.9 min.", "r²SCAN+U relaxation (12 atoms, 84 k-points, spin-polarised, 6 steps): 21 s on 16 vCPUs (Intel Xeon).", "r²SCAN+U single point with band energies, 3 runs (24 atoms, spin-polarised): from 11 s (32 k-points, bands at 13 k-points) to 58 s (180 k-points, bands at 29 k-points) on 16 vCPUs, summing to 1.8 min.", "r²SCAN+U+SOC single point with band energies (24 atoms, 32 k-points, bands at 13 k-points): 55 s on 16 vCPUs (Intel Xeon).", "Together these used 1.7 vCPU-hours."]}}